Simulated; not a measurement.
{"formula": "LiAlSi2O6", "space_group": "C2/c", "property": "the elastic constants, and the bulk, shear and Young's moduli", "method": {"name": "small strains, starting from the crystal as relaxed in LDA", "program": "our DFT code", "run_in": "LDA", "as_run": ["Our DFT code strained the relaxed crystal, in LDA."], "in_general": "The cell is strained slightly along each independent direction, its atoms are relaxed, and the elastic constants are read from the stresses, in the ground state's own method and magnetic order. The moduli are Hill's means for a dense polycrystal at 0 K. They say how a perfect crystal gives at first, and nothing of when it yields or breaks. Our DFT code, VASP or ABINIT gives the forces and stresses, and our own scripts fit the constants to them. Outside our DFT code they also relax the atoms, and they correct VASP's stress for its cutoff."}, "notes": ["Our DFT code strained the relaxed crystal, in LDA."], "values": {"bulk_modulus_in_GPa": 149, "shear_modulus_in_GPa": 82, "Young's_modulus_in_GPa": 207}, "structure": {"cell": {"a": 9.436, "b": 8.299, "c": 5.18, "beta": 110.54}, "sites": [["Li", "4e", 0, 0.2278, 0.25], ["Al", "4e", 0, 0.5912, 0.25], ["Si", "8f", 0.2065, 0.0945, 0.7408], ["O", "8f", 0.1083, 0.416, 0.1429], ["O", "8f", 0.1358, 0.2699, 0.7022], ["O", "8f", 0.1431, 0.0192, 0.4313]], "relaxed_in": "LDA", "starting_structure": "a measured one from the Crystallography Open Database"}, "notes_on_the_results": {"notes": ["Elastic constants in GPa (atoms relaxed under strains of about 1%, x along a and y in the plane of a and b): C₁₁ = 225, C₁₂ = 105, C₁₃ = 114, C₂₂ = 227, C₂₃ = 91.8, C₃₃ = 274, C₄₄ = 97.7, C₅₅ = 101, C₆₆ = 88.0, C₁₅ = 32.2, C₂₅ = 0.5, C₃₅ = −12.5, C₄₆ = −0.8.", "A polycrystal, by Hill's mean: bulk modulus 149 GPa, shear modulus 81.8 GPa, Young's modulus 207 GPa, Poisson's ratio 0.27."]}, "run_times": {"this_calculation": ["Our DFT code, LDA relaxation in a fixed cell for the elastic constants, 9 runs (20 atoms, 96 k-points): from 6 s (2 steps) to 43 s (9 steps) on 16 vCPUs, summing to 3.3 min."]}}